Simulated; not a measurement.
{"property": "XPS core-level shifts at a defect", "host": "wurtzite ZnO", "formula": "ZnO", "space_group": "P6_3mc", "defect": "Cu on a site of Zn next to F on a site of O", "symbol": "Cu_Zn–F_O(0)", "charge": 0, "series": ["Core-level shifts of F in wurtzite ZnO", "Core-level shifts of the host's atoms around a guest on a site of Zn next to F on a site of O in wurtzite ZnO"], "method": "Every value is calculated by DFT, and not measured, in the plane-wave PAW program VASP 6.6.1. The cell has 140 sites, on a lattice from r²SCAN in our DFT code, with one mean-value k-point, a cutoff of 410 eV, a finer grid for the density than usual and the PAW files Cu, F, O and Zn. The start is the lowest state of this charge in an earlier search of many sites, shapes and spins, in r²SCAN and HSE06. Its relaxation is in the meta-GGA r²SCAN, as a closed shell. That state's bonds, charges and core levels are used to choose at most three atoms, within 5.5 Å of the defect. On that structure, r²SCAN, the screened hybrid HSE06 and the GGA PBEsol give each one's binding energy as the difference of two total energies (ΔSCF), without and with a whole core hole. Its electron leaves the cell, the valence electrons relax, and the atoms and the other core electrons are held. The hole has no spin, and there is no spin–orbit coupling. Such an energy holds a constant of the PAW file, so only its shift is given, from a reference in the same supercell. Our own code aligns each cell with the perfect one by its far atoms' core levels, and takes out the potential of a charged defect's images, as Kumagai and Oba's point charges (Phys. Rev. B 89, 195205) in the crystal's calculated static permittivity. Bader charges are from critic2, with the smooth valence density summed in the whole density's basins, so they can differ from all-electron ones. The warm-ups start from neutral atoms' density, which in a charged cell draws a harmless warning from VASP's mixer (BRMIX).", "definitions": "A positive shift is to a higher binding energy. It's that between two peaks of one sample, with one Fermi level, in the limit of few defects. A defect that moves the Fermi level also moves all the peaks together, which isn't counted. A charged defect's own potential is counted, with no screening by free carriers or by a nearby defect of the other sign. The initial-state part is from the Kohn–Sham core level in the ground state, and the screening part is the rest, which is negative where the electrons screen the hole better than at the reference. The final state is the one that an SCF with a closed shell reached, and there are no satellites, widths or intensities. Few atoms lie beside a dilute defect, so a shift doesn't show that its peak could be seen. A small v is a vacancy.", "lab_check": "This method missed its lab check, whose mark was a mean miss of 25%. On 36 shifts of a host's atom with one or two known bonds changed, r²SCAN's mean miss was 0.63 eV, or 56% of the measured shifts' mean size (59% in HSE06 and 52% in PBEsol). Of the 34 that were measured at 0.3 eV or more, it gave 33 the right sign and 1 almost no shift, but it gave the smaller shift of Si–H in silicon the wrong sign. All are lines of O, C, Si, Ge or As, so no metal's line was checked, and none was measured at a lone defect in a bulk crystal. They are of the same bond at a surface, at an interface or in a film, where its strain, screening and charge differ. Our shift was too large in 13 of the 14 where our defect was charged (mostly O–H), and too small in 15 of the 22 where it was neutral. On 6 shifts between two forms of a guest, mostly in heavily doped or implanted samples, r²SCAN's mean miss was 2.55 eV (89%), with every sign right. Most of that miss is from two shifts in SiO₂ between forms of opposite charge, which it made about 2.5 times too large.", "known_error": "In our tests in r²SCAN, a cell about twice as large moved 35 shifts at 16 charged defects by a mean 0.02 eV (1.5% of their mean size) and at most 0.08, and 12 shifts at 6 neutral ones by a mean 0.04 eV (6%) and at most 0.15, at a deep defect in silicon. A cutoff of 600 eV with harder PAW files for the light elements moved 20 shifts by a mean 0.01 eV (0.7%). Like atoms' core levels in the perfect cells differ by up to 0.04 eV, and mostly by under 0.01, so a shift of under 0.1 eV means little. Searching 61 defects again, with three times the random moves, found a lower state at 7 of their 183 stable charges (4%).", "notes": ["Cu's own line isn't given, as no lone form of Cu was calculated as its reference."], "lines": [{"line": "F 1s", "atom": "F2", "which": "the defect's own F", "neighbours_in_r²SCAN": "3 Zn at 2.06 to 2.08 Å", "Bader_charge_in_r²SCAN_e": -0.8, "against": "the line of F_O(+1) in the same crystal", "shift_eV": {"r²SCAN": -0.75, "HSE06": -0.81, "PBEsol": -0.68}, "agreement_between_methods": "The three methods agree on the sign. They span 0.13 eV, or 17% of their mean size.", "parts_in_r²SCAN_eV": {"initial_state": -0.82, "screening": 0.07}, "alignment_and_images_included_in_r²SCAN_eV": -0.34, "reference_sites_in_r²SCAN": [{"neighbours": "4 Zn at 2.16 to 2.20 Å", "Bader_charge_e": -0.8}]}, {"line": "O 1s", "atom": "O8", "which": "the O whose bonds the defect changes most, or one of several such, which is on or near a site of its own, 2.2 Å from the nearest part of the defect", "neighbours_in_r²SCAN": "3 Zn at 1.93 to 1.94 Å and 1 Cu at 2.18 Å", "Bader_charge_in_r²SCAN_e": -1.25, "against": "the line of O in the perfect crystal", "shift_eV": {"r²SCAN": -0.63, "HSE06": -0.7, "PBEsol": -0.55}, "agreement_between_methods": "The three methods agree on the sign. They span 0.15 eV, or 24% of their mean size.", "parts_in_r²SCAN_eV": {"initial_state": -0.48, "screening": -0.15}, "alignment_and_images_included_in_r²SCAN_eV": 0.03, "reference_sites_in_r²SCAN": [{"neighbours": "4 Zn at 1.97 to 1.98 Å", "Bader_charge_e": -1.27}]}, {"line": "Zn 2p", "atom": "Zn7", "which": "the Zn whose bonds the defect changes most, or one of several such, which is on or near a site of its own, 2.1 Å from the nearest part of the defect", "neighbours_in_r²SCAN": "3 O at 1.93 to 1.94 Å and 1 F at 2.08 Å", "Bader_charge_in_r²SCAN_e": 1.29, "against": "the line of Zn in the perfect crystal", "shift_eV": {"r²SCAN": 0.47, "HSE06": 0.51, "PBEsol": 0.42}, "agreement_between_methods": "The three methods agree on the sign. They span 0.09 eV, or 19% of their mean size.", "parts_in_r²SCAN_eV": {"initial_state": 0.4, "screening": 0.07}, "alignment_and_images_included_in_r²SCAN_eV": 0.03, "reference_sites_in_r²SCAN": [{"neighbours": "4 O at 1.97 to 1.98 Å", "Bader_charge_e": 1.27}]}], "structure_in_r²SCAN": {"shape": "One Cu lies 0.58 Å from a 4-fold site of Zn, with 3 O at 1.89 to 2.18 Å. One F lies on a 4-fold site of O, with 3 Zn at 2.06 to 2.08 Å. Those two atoms are 2.70 Å apart.", "largest_force_eV_per_Å": 0.03, "triplet_above_the_closed_shell_at_this_structure_and_k_point_eV": 1.21, "nearest_and_most_shifted_atoms": {"columns": "atom, x, y and z (Å from the defect's middle), Bader charge (e), and initial-state shift (eV; F 1s, O 1s and Zn 2p) from its own site in the perfect crystal, or for one of the defect's own atoms from its reference", "rows": ["Cu1 -1.145 0.662 0.273 +0.68 –", "F2 1.145 -0.662 -0.273 -0.80 -0.82", "O3 -2.385 -0.681 -0.218 -1.24 -0.09", "O4 -0.609 2.410 -0.215 -1.24 -0.10", "Zn5 0.949 -2.571 0.480 +1.29 +0.39", "Zn6 2.703 0.465 0.479 +1.29 +0.39", "Zn7 0.949 -0.550 -2.344 +1.29 +0.40", "O8 -0.677 0.387 2.389 -1.25 -0.48", "Zn9 -3.904 0.387 0.434 +1.26 -0.03", "Zn10 -2.289 3.198 0.440 +1.26 -0.03", "Zn11 -0.650 2.257 -2.167 +1.27 -0.03", "Zn12 -2.279 -0.563 -2.171 +1.27 -0.03", "O13 4.203 -0.558 -0.206 -1.27 +0.11", "O14 2.584 -3.366 -0.204 -1.27 +0.12", "O15 2.582 0.391 -2.797 -1.27 +0.15", "O16 0.951 -2.432 -2.809 -1.27 +0.16", "Zn17 -0.657 2.226 3.001 +1.27 -0.17", "Zn18 -2.265 -0.540 3.007 +1.27 -0.17", "O19 -0.664 -3.375 -0.212 -1.27 +0.15"]}, "references": {"F_O(+1)": "One F lies on a 4-fold site of O, with 4 Zn at 2.16 to 2.20 Å."}, "primitive_cell_Å": ["3.2354 0.0000 0.0000", "-1.6177 2.8020 0.0000", "0.0000 0.0000 5.2115"], "supercell_matrix": [[2, 4, -1], [1, -3, -1], [-4, -3, -1]], "nearest_image_Å": 12.4}, "run_times": ["r²SCAN relaxation in VASP, with core levels and a triplet's single point, 2 runs (140 atoms): 726 to 2,459 s each on 16 vCPUs (Intel Xeon).", "r²SCAN relaxation of the perfect cell in VASP, with core levels (140 atoms): 606 s on 16 vCPUs (AMD EPYC).", "r²SCAN single point in VASP, and its Bader charges in critic2, 3 runs (140 atoms): 334 to 738 s each on 16 vCPUs (AMD EPYC).", "r²SCAN single points without a core hole and with each, in VASP, from a semilocal warm-up, 4 runs (140 atoms): 648 to 2,672 s each on 16 vCPUs (AMD EPYC, Intel Xeon).", "HSE06 single point without a core hole, in VASP, from a semilocal warm-up, 3 runs (140 atoms): 999 to 1,530 s each on 16 vCPUs (AMD EPYC, Intel Xeon).", "HSE06 single point with a core hole, in VASP, from a semilocal warm-up, 6 runs (140 atoms): 1,057 to 2,253 s each on 16 vCPUs (AMD EPYC, Intel Xeon).", "PBEsol single points without a core hole and with each, in VASP, from a semilocal warm-up, 4 runs (140 atoms): 322 to 1,922 s each on 16 vCPUs (AMD EPYC).", "PBEsol single point without a core hole, in VASP, from a semilocal warm-up (140 atoms): 241 s on 16 vCPUs (AMD EPYC)."]}